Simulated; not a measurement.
{"formula": "Au6Sn2Sb", "space_group": "C2/m", "property": "plasma frequency and Fermi velocity", "method": {"name": "r²SCAN", "program": "The DFT code and BoltzTraP2 26.3.1", "known_error": "In our tests on 28 metals, its plasma frequencies missed the measured ones by 13% in the median and were mostly too high, most of all in the magnets Fe and FeSn, at 1.7 and 2.6 times the measured."}, "notes": ["BoltzTraP2 interpolated the bands from 2289 irreducible k-points. The sums over the Fermi surface are at 300 K, without spin–orbit coupling. The plasma frequency is Drude's, unscreened. All electrons are taken to have one mean free path λ, which isn't calculated. Correlations that make electrons heavier are left out."], "structure": {"cell": {"a": 8.454, "b": 5.208, "c": 8.7, "beta": 104.52}, "sites": [["Au", "4i", 0.05, 0, 0.6738], ["Au", "4i", 0.2806, 0, 0.3107], ["Au", "4i", 0.33, 0, 0.9778], ["Sn", "4i", 0.3797, 0, 0.6481], ["Sb", "2a", 0, 0, 0]], "relaxed_in": "r²SCAN", "starting_structure": "a calculated one from the Alexandria database"}, "values": {"plasma_frequency_eV": 6.14, "rms_fermi_velocity_1e5_m_per_s": 9.6, "resistivity_times_mean_free_path_1e-16_ohm_m2": 13.2, "lowest_plasma_frequency_eV": 5.09, "highest_plasma_frequency_eV": 6.71, "resistivity_times_mean_free_path_along_best_axis_1e-16_ohm_m2": 11.3, "resistivity_times_mean_free_path_along_worst_axis_1e-16_ohm_m2": 18.3}, "ground_state": {"method": "r²SCAN", "program": "dft", "energy_above_hull_meV_per_atom": 71, "magnetic_order": "none"}, "notes_on_the_results": {"notes": ["The plasma frequency is 6.71 eV along b, 6.49 at 13° from [10−1] and 5.09 at 11° from [101], with a root mean square of 6.14. On their own k-mesh, these sums have 0.32 states per eV and atom at the Fermi level.", "The resistivity times λ is 11.3 × 10⁻¹⁶ Ω m² at 16° from [10−1], 11.9 along b and 18.3 at 14° from [101], with a harmonic mean of 13.2."]}, "run_times": {"this_property": ["r²SCAN single point with band energies, 9 runs (9 atoms, 256 k-points): from 9 s (bands at 132 k-points) to 25 s (bands at 860 k-points) on 16 vCPUs, summing to 2.5 min.", "BoltzTraP2, band interpolation and Boltzmann transport, 4 runs (9 atoms, 8 bands): from 14 s (132 irreducible k-points) to 44 s (2,289 irreducible k-points) on 4 vCPUs (AMD EPYC), summing to 92 s.", "Together these used 46 vCPU-minutes."]}}